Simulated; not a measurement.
{"property": "hyperfine couplings of a paramagnetic defect, as ESR and ENDOR would see them", "host": "zinc-blende GaAs", "formula": "GaAs", "defect": "a vacancy of Ga", "symbol": "v_Ga", "charge": -2, "spin_S": "1/2", "method": "Every coupling is calculated by DFT, and not measured, in the plane-wave PAW program VASP 6.6.1 (a patched build), with the tensors as in Szász, Hornos, Marsman and Gali (Phys. Rev. B 88, 075202). Each is under its method's name: the screened hybrid HSE06; DD-PBE0, an unscreened hybrid with a share of 1/ε∞ = 0.086 of exact exchange (with ε∞ from r²SCAN in our DFT code); the meta-GGA r²SCAN; or the GGA PBEsol. With less exact exchange a trapped carrier tends to spread further. The cell has 216 sites, on r²SCAN's lattice from our DFT code, with one mean-value k-point, a cutoff of 280 eV and the PAW files As_GW and Ga_GW. The starting structure and the spin came from an earlier search over sites, shapes and spins, in r²SCAN and HSE06 in our DFT code. HSE06 relaxed it at that spin, aiming at forces under 0.05 eV/Å. Each method was then made self-consistent at that one structure and spin, from HSE06's orbitals. To show the one k-point's error, which is probably smaller in the hybrids, PBEsol was also run on a 2×2×2 Monkhorst–Pack mesh. It leaves out the frozen core's polarisation at As and Ga. No quadrupole coupling is given for Ga, as the field gradient there depends too much on the PAW file or on spin–orbit coupling. The calculation is scalar-relativistic, with no spin–orbit coupling, and so has no g shift and no orbital term. It has no vibrations either. Nuclear spins, moments and abundances are from EasySpin's table, after Stone (IAEA INDC(NDS)-0658 and 0650).", "lab_check": "For nuclei other than transition-metal guests' own, the method passed its check against 73 measured couplings of 45 centres: HSE06's median error in a coupling's size was 7%, with 65 within 30%. DD-PBE0's was 7%, r²SCAN's 10% and PBEsol's 19%. HSE06's median error in 16 measured quadrupole couplings' sizes was 8%, and 58 of 71 centres had the point group of their source's model. Signs weren't checked, and many of the measured values were read from abstracts or from others' tables. Another 8 measured centres have no finished calculation.", "known_error": "In tests in HSE06 on a few centres, the largest coupling of the atom with the most spin changed by up to 7% in a cell twice as large (5 centres, in SiC, AlN, Si₃N₄ and HfO₂), by up to 3% with a higher cutoff and finer grids (9 centres), and by under 1% when relaxed further (10). In the first two of those tests, weaker couplings changed by up to 11% and 6%. All of those were at the Γ point. For five more centres in smaller cells of InGaZnO₄, In₂O₃ and ZnO, three of them at a mean-value point, the higher cutoff and finer grids changed none by over 4%. In narrower gaps the spin reaches further, and the errors are larger: for Se⁺ in Si, in PBEsol, 512 sites on a mesh changed the nearest Si's coupling by about 20%, and a weaker one by over a factor of two. Each PAW file was tested on a few small radicals or free ions, against all-electron X2C in PySCF in the same functional, with the coupling's operator by our own code. Each isotope below has VASP's error in a for the worst test with s-like spin, and for the worst with pure p or d spin, whose a comes from polarisation alone, where there was such a test. Those errors are percentages of the all-electron HSE06 value, and a positive one lies on the side away from zero. With p or d spin, much of r²SCAN's and PBEsol's difference from HSE06 in a is this error in the core's treatment, so b and the atoms' spins compare the functionals more fairly. The field gradients weren't tested in that way. Quadrupole couplings of B, Zn, Ga, Ge and In may be somewhat off. Searching 61 defects again, with three times the random moves, found a lower state at 7 of their 183 stable charges (4%).", "definitions": "Couplings are for H = S·A·I, with the state's whole spin S, and include the sign of the isotope's magnetic moment. The isotropic part a is the contact term. The axial part b is half of the dipolar principal value of largest size, so an axial tensor has a + 2b along its axis and a − b across it. At g = 2, 28.0 MHz splits a line by 1 mT. Vzz is the electric field gradient's principal value of largest size, and η is |Vxx − Vyy|/|Vzz|. In the methods other than HSE06, b and Vzz are from the principal values whose axes lie nearest to HSE06's. An atom's spin is the net spin, in electrons, of all the space that is nearer to it than to any other atom, so a vacancy's is shared among its neighbours. The parts by angular momentum are those within its PAW sphere, which misses much of a diffuse orbital and can take in some of a neighbour's. Places are in Å from the defect's middle. They and the axes are in the Cartesian frame of the primitive cell below. A small v is a vacancy.", "notes": ["In PBEsol on the mesh a level is partly filled, or a filled one lies above an empty one, so there the state isn't a gapped ground state at this spin.", "In PBEsol the largest coupling of the atom with the most spin differs between the one k-point and the mesh by 21% of the larger, so the other methods' values may be rough too."], "structure_in_HSE06": {"in_words": "A 4-fold site of Ga is empty.", "atoms_as_element_x_y_z_spin": ["As -1.23 1.26 -1.23 0.03", "As 1.29 -1.22 -1.23 0.03", "As -1.24 -1.22 1.28 0.03", "As 1.39 1.38 1.38 0.53"]}, "spin_on_all_atoms_by_element": {"HSE06": {"As": 0.87, "Ga": 0.13}, "DD-PBE0": {"As": 0.85, "Ga": 0.15}, "r²SCAN": {"As": 0.87, "Ga": 0.13}, "PBEsol": {"As": 0.83, "Ga": 0.17}, "PBEsol on the mesh": {"As": 0.83, "Ga": 0.17}}, "isotopes": {"⁷⁵As": {"I": "3/2", "γ/2π_MHz/T": 7.315, "Q_barn": 0.314, "natural_abundance_percent": 100.0, "tests_on_radicals": {"with s-like spin": {"all_electron_a_in_HSE06_MHz": 1127, "VASP's_error_percent": {"HSE06": 2, "r²SCAN": -3, "PBEsol": 3}}, "with pure p spin": {"all_electron_a_in_HSE06_MHz": -25.0, "VASP's_error_percent": {"HSE06": 43, "r²SCAN": 218, "PBEsol": -30}}, "VASP's_error_in_b_in_HSE06_percent": 1}}, "⁶⁹Ga": {"I": "3/2", "γ/2π_MHz/T": 10.248, "Q_barn": 0.171, "natural_abundance_percent": 60.108, "tests_on_radicals": {"with s-like spin": {"all_electron_a_in_HSE06_MHz": 1783, "VASP's_error_percent": {"HSE06": 1, "r²SCAN": -4, "PBEsol": 1}}, "with pure p spin": {"all_electron_a_in_HSE06_MHz": -310, "VASP's_error_percent": {"HSE06": 6, "r²SCAN": 39, "PBEsol": 2}}, "VASP's_error_in_b_in_HSE06_percent": 3}}}, "about_the_shells": "No symmetry was imposed on the runs. The approximate point group has those of the crystal's operations that keep the nearby atoms within 0.07 Å (0.2 Å in a flexible network, if its bonds match), and the main spins and their couplings within 15%, in HSE06 or on a mesh if one was run. Spins and tensors are averaged over it, since the supercell and its k-point often have less symmetry than the defect. Where they split like nuclei by more than that, the group found is too low. A shell is the nuclei of one element that lie about as far from the defect's middle and whose principal values match within about 5% of the largest, by symmetry or by chance. Its values are their mean, and its place, neighbours and axis are those of one of them. Only the defect's own atoms, those with the most spin and the most strongly coupled are given, and none that lies nearly as close to the defect's image in the next cell. The values are for one frozen structure, whose spin can be gathered on fewer atoms than ESR finds. A real centre that hops or tunnels between like distortions shows their average, and one on another of the host's sites may differ.", "approximate_point_group": "C3v", "shells": [{"nucleus": "⁷⁵As", "count": 1, "role": "the one with the most spin in HSE06", "caution": "Some of these results are doubtful; see the notes after them.", "place_Å": "1.39 1.38 1.38", "neighbours": "3 Ga at 2.45 to 2.46 Å", "spin_on_each_atom": {"HSE06": 0.526, "DD-PBE0": 0.423, "r²SCAN": 0.459, "PBEsol": 0.338, "PBEsol on the mesh": 0.279}, "spin_in_its_sphere_in_HSE06": {"s": 0.021, "p": 0.262, "d": -0.001}, "isotropic_a_MHz": {"HSE06": 375, "DD-PBE0": 290, "r²SCAN": 334, "PBEsol": 260, "PBEsol on the mesh": 203}, "axial_b_MHz": {"HSE06": 175, "DD-PBE0": 141, "r²SCAN": 155, "PBEsol": 112, "PBEsol on the mesh": 89.1}, "principal_values_in_HSE06_MHz": [724, 201, 201], "axis_of_b_in_HSE06": "0.58 0.58 0.58", "quadrupole_coupling_eQVzz/h_MHz": {"HSE06": 100, "DD-PBE0": 63.6, "r²SCAN": 70.1, "PBEsol": 35.5, "PBEsol on the mesh": 13.8}, "η_in_HSE06": 0.0, "notes_on_the_results": {"caution": ["Between the one k-point and the mesh, PBEsol differs by over a third in this shell's quadrupole coupling, so every method is rough there."]}}, {"nucleus": "⁷⁵As", "count": 3, "place_Å": "-1.23 1.26 -1.23", "from_the_nearest_atom_with_the_most_spin_Å": 3.7, "neighbours": "3 Ga at 2.43 to 2.44 Å", "spin_on_each_atom": {"HSE06": 0.03, "DD-PBE0": 0.034, "r²SCAN": 0.032, "PBEsol": 0.034, "PBEsol on the mesh": 0.048}, "spin_in_its_sphere_in_HSE06": {"s": 0.003, "p": 0.014, "d": 0.001}, "isotropic_a_MHz": {"HSE06": 67.8, "DD-PBE0": 59.3, "r²SCAN": 72.7, "PBEsol": 53.3, "PBEsol on the mesh": 80.4}, "axial_b_MHz": {"HSE06": 9.14, "DD-PBE0": 10.2, "r²SCAN": 9.77, "PBEsol": 10.1, "PBEsol on the mesh": 11.6}, "principal_values_in_HSE06_MHz": [86.1, 59.0, 58.4], "axis_of_b_in_HSE06": "0.70 -0.17 0.70", "quadrupole_coupling_eQVzz/h_MHz": {"HSE06": -48.4, "DD-PBE0": -44.0, "r²SCAN": -47.2, "PBEsol": -39.4, "PBEsol on the mesh": -34.5}, "η_in_HSE06": 0.08}, {"nucleus": "⁷⁵As", "count": 3, "place_Å": "4.23 1.40 4.23", "from_the_nearest_atom_with_the_most_spin_Å": 4.03, "neighbours": "4 Ga at 2.45 to 2.48 Å", "spin_on_each_atom": {"HSE06": 0.043, "DD-PBE0": 0.043, "r²SCAN": 0.043, "PBEsol": 0.04, "PBEsol on the mesh": 0.032}, "spin_in_its_sphere_in_HSE06": {"s": 0.002, "p": 0.025}, "isotropic_a_MHz": {"HSE06": 27.8, "DD-PBE0": 21.3, "r²SCAN": 30.9, "PBEsol": 22.2, "PBEsol on the mesh": 17.3}, "axial_b_MHz": {"HSE06": 17.1, "DD-PBE0": 16.8, "r²SCAN": 17.3, "PBEsol": 15.5, "PBEsol on the mesh": 11.9}, "principal_values_in_HSE06_MHz": [61.9, 11.2, 10.2], "axis_of_b_in_HSE06": "0.65 0.40 0.65", "quadrupole_coupling_eQVzz/h_MHz": {"HSE06": 9.28, "DD-PBE0": 7.97, "r²SCAN": 8.1, "PBEsol": 6.31, "PBEsol on the mesh": 5.17}, "η_in_HSE06": 0.1}, {"nucleus": "⁶⁹Ga", "count": 3, "place_Å": "2.80 2.80 -0.04", "from_the_nearest_atom_with_the_most_spin_Å": 2.45, "neighbours": "4 As at 2.45 to 2.48 Å", "spin_on_each_atom": {"HSE06": 0.017, "DD-PBE0": 0.016, "r²SCAN": 0.014, "PBEsol": 0.016, "PBEsol on the mesh": 0.014}, "spin_in_its_sphere_in_HSE06": {"s": -0.002, "p": 0.004, "d": 0.008}, "isotropic_a_MHz": {"HSE06": -39.3, "DD-PBE0": -25.5, "r²SCAN": -27.3, "PBEsol": -10.9, "PBEsol on the mesh": -9.52}, "axial_b_MHz": {"HSE06": 4.65, "DD-PBE0": 4.11, "r²SCAN": 4.0, "PBEsol": 3.53, "PBEsol on the mesh": 3.04}, "principal_values_in_HSE06_MHz": [-45.8, -42.1, -30.0], "axis_of_b_in_HSE06": "0.59 0.59 -0.56"}, {"nucleus": "⁶⁹Ga", "count": 3, "place_Å": "-2.74 -2.73 0.08", "from_the_nearest_atom_with_the_most_spin_Å": 5.97, "neighbours": "4 As at 2.44 to 2.49 Å", "spin_on_each_atom": {"HSE06": 0.014, "DD-PBE0": 0.015, "r²SCAN": 0.015, "PBEsol": 0.014, "PBEsol on the mesh": 0.012}, "spin_in_its_sphere_in_HSE06": {"s": 0.002, "p": 0.01, "d": 0.002}, "isotropic_a_MHz": {"HSE06": 33.9, "DD-PBE0": 29.1, "r²SCAN": 33.0, "PBEsol": 28.1, "PBEsol on the mesh": 19.9}, "axial_b_MHz": {"HSE06": 4.69, "DD-PBE0": 4.83, "r²SCAN": 5.05, "PBEsol": 4.57, "PBEsol on the mesh": 3.56}, "principal_values_in_HSE06_MHz": [43.2, 29.3, 29.0], "axis_of_b_in_HSE06": "0.57 0.57 0.60"}, {"nucleus": "⁶⁹Ga", "count": 3, "place_Å": "2.82 5.65 2.82", "from_the_nearest_atom_with_the_most_spin_Å": 4.73, "neighbours": "4 As at 2.45 to 2.46 Å", "spin_on_each_atom": {"HSE06": -0.001, "DD-PBE0": -0.001, "r²SCAN": -0.001, "PBEsol": 0.0, "PBEsol on the mesh": 0.001}, "spin_in_its_sphere_in_HSE06": {"s": -0.001, "p": -0.002, "d": 0.001}, "isotropic_a_MHz": {"HSE06": -11.5, "DD-PBE0": -10.4, "r²SCAN": -10.8, "PBEsol": -8.58, "PBEsol on the mesh": -6.93}, "axial_b_MHz": {"HSE06": -0.23, "DD-PBE0": -0.24, "r²SCAN": -0.34, "PBEsol": -0.26, "PBEsol on the mesh": -0.18}, "principal_values_in_HSE06_MHz": [-12.0, -11.5, -11.2], "axis_of_b_in_HSE06": "-0.71 0.00 0.71"}, {"nucleus": "⁶⁹Ga", "count": 3, "place_Å": "0.00 5.66 5.66", "from_the_nearest_atom_with_the_most_spin_Å": 6.21, "neighbours": "4 As at 2.45 to 2.46 Å", "spin_on_each_atom": {"HSE06": 0.008, "DD-PBE0": 0.008, "r²SCAN": 0.008, "PBEsol": 0.007, "PBEsol on the mesh": 0.006}, "spin_in_its_sphere_in_HSE06": {"p": 0.006, "d": 0.002}, "isotropic_a_MHz": {"HSE06": 4.28, "DD-PBE0": 3.78, "r²SCAN": 4.7, "PBEsol": 6.37, "PBEsol on the mesh": 4.74}, "axial_b_MHz": {"HSE06": 2.8, "DD-PBE0": 2.6, "r²SCAN": 2.74, "PBEsol": 2.31, "PBEsol on the mesh": 1.86}, "principal_values_in_HSE06_MHz": [9.88, 1.75, 1.22], "axis_of_b_in_HSE06": "-0.57 0.58 0.58"}, {"nucleus": "⁶⁹Ga", "count": 6, "caution": "Some of these results are doubtful; see the notes after them.", "place_Å": "2.76 -2.77 -0.09", "from_the_nearest_atom_with_the_most_spin_Å": 4.61, "neighbours": "4 As at 2.43 to 2.48 Å", "spin_on_each_atom": {"HSE06": 0.0, "DD-PBE0": 0.0, "r²SCAN": 0.0, "PBEsol": 0.001, "PBEsol on the mesh": 0.004}, "isotropic_a_MHz": {"HSE06": -8.48, "DD-PBE0": -7.15, "r²SCAN": -7.53, "PBEsol": -5.27, "PBEsol on the mesh": -2.06}, "axial_b_MHz": {"HSE06": -0.19, "DD-PBE0": -0.15, "r²SCAN": -0.19, "PBEsol": -0.17, "PBEsol on the mesh": 0.96}, "principal_values_in_HSE06_MHz": [-8.85, -8.47, -8.12], "notes_on_the_results": {"caution": ["Between the one k-point and the mesh, PBEsol differs by over a third in this shell's largest hyperfine coupling, so every method is rough there."]}}], "agreement_between_methods": {"about": "Each is against HSE06. The overlap is 1 − Σ|s − s′|/Σ(|s| + |s′|) over all atoms, and is 1 where their spins are the same. The counts and the mean are over the shells above that have a principal value of 5 MHz or more in HSE06, and the mean is of the changes' sizes, in the principal value whose axis lies nearest to that of HSE06's largest.", "DD-PBE0": {"overlap_of_the_atoms'_spins": 0.9, "shells_with_the_same_sign_of_a": "8 of 8", "same_strongest_shell": true, "mean_change_in_the_largest_principal_value_percent": 15}, "r²SCAN": {"overlap_of_the_atoms'_spins": 0.93, "shells_with_the_same_sign_of_a": "8 of 8", "same_strongest_shell": true, "mean_change_in_the_largest_principal_value_percent": 9}, "PBEsol": {"overlap_of_the_atoms'_spins": 0.81, "shells_with_the_same_sign_of_a": "8 of 8", "same_strongest_shell": true, "mean_change_in_the_largest_principal_value_percent": 27}}, "host_crystal": {"space_group": "F-43m", "primitive_cell_Å": ["2.8340 -2.8341 0.0000", "-2.8340 0.0000 -2.8340", "2.8340 2.8341 0.0000"], "supercell_matrix": [[3, 6, 3], [3, 0, 3], [3, 0, -3]], "nearest_image_Å": 17}, "run_times": ["a rough start in PBEsol or PBEsol+U, an HSE06 relaxation, and the couplings in HSE06 and then in the three other methods, and in PBEsol on a mesh, in VASP (215 atoms): 4,308 s on 32 vCPUs (Intel Xeon)."]}